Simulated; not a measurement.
{"formula": "Zr3Fe8In", "space_group": "R3m", "property": "Bader charges", "method": {"name": "r²SCAN, with Bader's analysis of the density", "program": "our DFT code", "known_error": "In our tests on over 100 crystals, our DFT code's and VASP's mean charges of an element differed by 0.01 e in the median, and by about 0.3 e at most, in perchlorates, where our DFT code's match a calculation with all the electrons."}, "notes": ["Sites are numbered by element in the order of the structure's list, and are given only where an element's atoms differ by 0.05 e or more.", "A Bader charge is not an oxidation state: in a salt it's usually smaller, and in an alloy it also counts how the atoms share the space.", "Our own script averages the atoms' charges, and gives any maximum of the density on a bond between two like atoms of a non-metal or metalloid to those atoms.", "Electrons between the atoms, as in an electride, count as an atom's unless the density has a maximum there.", "The remaining notes are on the crystal's structure and ground state.", "r²SCAN puts the magnetic metals Cr, Fe and Co too low in energy beside many of their compounds, so one that has been made can seem unstable, most of all where that element is among its competing phases.", "r²SCAN can give a metal moments that are too large, or that the real one lacks, and can choose the wrong order."], "values": {"mean_charges_e": {"Zr": 1.36, "Fe": -0.5, "In": -0.05}, "charges_of_unlike_sites_e": {"Fe1": -0.38, "Fe2": -0.6, "Fe3": -0.54, "Fe4": -0.47}, "mean_basin_volumes_Å3": {"Zr": 14.3, "Fe": 14.5, "In": 18.6}}, "structure": {"cell": {"a": 5.002, "c": 24.546}, "sites": [["Zr", "3a", 0, 0, 0], ["Zr", "3a", 0, 0, 0.1265], ["Zr", "3a", 0, 0, 0.5037], ["Fe", "3a", 0, 0, 0.314], ["Fe", "3a", 0, 0, 0.8136], ["Fe", "9b", 0.1659, 0.8341, 0.3976], ["Fe", "9b", 0.1675, 0.8325, 0.8966], ["In", "3a", 0, 0, 0.6274]], "relaxed_in": "r²SCAN", "starting_structure": "a calculated one from the Alexandria database"}, "ground_state": {"method": "r²SCAN", "program": "our DFT code", "energy_above_hull_meV_per_atom": 17, "magnetic_order": "ferrimagnetic"}, "run_times": {"this_property": ["Our DFT code, r²SCAN single point with Bader charges (12 atoms, 512 k-points, spin-polarised): 61 s on 16 vCPUs (AMD EPYC)."]}}